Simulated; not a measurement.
{"material": "Ni(111) on HfSiO₄(100) (zircon structure)", "family": "metal films on oxides and halides", "design": {"metal": "Ni(111)", "substrate": "HfSiO4(100)"}, "interface": "Ni(111) on HfSiO₄(100) (zircon structure)", "metal_structure": "fcc", "model": "A clean film on a clean face, at 0 K. It is strained to a common cell with at least six of its atoms to a layer, and never to a smaller one or a multiple of that, even where the two lattices match, so it usually meets the face at many different sites. The work of adhesion is the work to part them, or twice the metal's surface energy if that is less. The contact angle follows from it by the Young–Dupré equation.", "method": "r²SCAN+rVV10 with PAW at 450 eV, in the DFT code. The learned potential PET-MAD searched for the face's reconstruction and the film's placing, and DFT relaxed the lowest that it found, with the ceramic's lower half held and the film's outer layers rigid. There is no dipole correction. Each material's crystal and surface energy, and an insulator's band edges, were calculated once beforehand, and aren't among this design's timed runs.", "check_against_measurements": {"summary": "The work of adhesion was compared with published wetting, mostly read at second hand (Harding 1970, Ogino 1973, Li 1992, Gladkikh 2015, and others). Nearly all is of liquid drops, whose works were divided by 0.78, the median ratio of the liquids' measured tensions to the calculated surface energies. On 46 pairs, changes were 0.73 J/m² off, against 0.84 for predicting none, but changes of substrate alone were no better than predicting none, and Fe, Co and Ni on silica came out about 1 J/m² too low. So the least change is supported only for a change of metal. A single contact angle, fitted to all pairs, does better, at 0.60. Pairs that reacted in the laboratory were left out, though some are allowed here, such as Ti on MgO. The angle was not scored, and the height and the barrier are unchecked. Three pairs that were found later, on Y₂O₃ and BaTiO₃, were missed by 0.4 to 0.6 J/m², and leave those figures nearly as they are. Only 16 of the listed crystals were compared, so the rest are unchecked, as are films of Sb, Bi and compounds.", "properties": {"work of adhesion": {"bar": "missed, with an error in a change of 0.73 J/m² where at most 0.45 was allowed, and 73% of signs right where 80% were needed", "least_change_taken_as_resolved": "0.8 J/m²"}}, "failed": {"a work of adhesion's change between two substrates": "an error in a change of 0.68 J/m², against a bar of 0.45 and 0.60 for predicting no change"}}, "warnings": ["The pair was screened for reactions by a potential with no spin, which can miss this metal's."], "work_of_adhesion_J_per_m2": 1.07, "work_to_part_J_per_m2": 1.07, "work_to_part_before_sides_relax_J_per_m2": 1.38, "work_to_part_by_PET_MAD_J_per_m2": 0.71, "contact_angle_degrees": 125, "metal_surface_energy_J_per_m2": 2.47, "ceramic_surface_energy_mean_of_both_faces_J_per_m2": 1.37, "first_layer_above_highest_ceramic_atom_angstrom": 1.86, "first_layer_to_nearest_ceramic_atom": {"Ni–O": {"least_angstrom": 1.95, "mean_angstrom": 2.61}, "Ni–Hf": {"least_angstrom": 3.07, "mean_angstrom": 3.54}, "Ni–Si": {"least_angstrom": 3.14, "mean_angstrom": 3.56}}, "area_angstrom2": 78.3, "film_principal_strains": [0.0312, -0.0267], "angle_as_laid_between_film_shortest_in_plane_bond_and_face_shortest_repeat_degrees": 0.0, "k_mesh": [3, 3, 1], "electron_barrier_with_HSE06_edges_eV": 2.88, "ceramic_HSE06_gap_on_its_mesh_eV": 7.3, "barrier_range_over_the_middle_atoms_eV": 0.39, "barrier_definition": "The bulk's HSE06 conduction edge, lined up on the electrostatic potential at the slab's middle atoms, less the slab's r²SCAN+rVV10 Fermi level. The range is the span of those atoms' line-ups. That span is between single sites of a thin, relaxed slab, and isn't the mean's error. In 101 test designs the innermost atoms alone moved the mean by at most about 0.25 eV.", "bulk_HSE06_and_r2SCAN_edges_seconds_on_16_CPUs": 36, "structure_relaxed_by_PET_MAD": {"cell_angstrom": [[5.964, 6.567, 0.0], [-5.964, 6.567, 0.0], [0.0, 0.0, 27.722]], "elements": ["O", "O", "O", "O", "Hf", "Hf", "Si", "Si", "O", "O", "O", "O", "Hf", "Hf", "Si", "Si", "O", "O", "O", "O", "O", "O", "O", "O", "O", "O", "O", "O", "Hf", "Hf", "Si", "Si", "O", "O", "O", "O", "Hf", "Hf", "Si", "Si", "O", "O", "O", "O", "O", "O", "O", "O", "O", "O", "O", "O", "Hf", "Hf", "O", "O", "Si", "Si", "O", "O", "Hf", "Hf", "Si", "Si", "O", "O", "O", "O", "O", "O", "O", "O", "Ni", "Ni", "Ni", "Ni", "Ni", "Ni", "Ni", "Ni", "Ni", "Ni", "Ni", "Ni", "Ni", "Ni", "Ni", "Ni", "Ni", "Ni", "Ni", "Ni", "Ni", "Ni", "Ni", "Ni", "Ni", "Ni", "Ni", "Ni", "Ni", "Ni", "Ni", "Ni", "Ni", "Ni", "Ni", "Ni", "Ni", "Ni", "Ni", "Ni", "Ni", "Ni", "Ni", "Ni", "Ni", "Ni", "Ni", "Ni", "Ni", "Ni", "Ni", "Ni", "Ni", "Ni", "Ni", "Ni", "Ni", "Ni", "Ni", "Ni"], "positions_angstrom": [[-3.484, 8.208, 5.5], [2.48, 8.208, 5.5], [3.483, 4.925, 5.5], [-2.481, 4.925, 5.5], [-0.808, 11.491, 6.723], [-0.808, 4.925, 6.723], [-2.275, 8.208, 6.557], [3.689, 8.208, 6.557], [-1.126, 9.391, 6.553], [-1.126, 2.825, 6.553], [-1.126, 7.025, 6.553], [4.838, 7.025, 6.553], [0.808, 1.642, 6.723], [0.808, 8.208, 6.723], [2.274, 4.925, 6.557], [-3.69, 4.925, 6.557], [1.126, 6.108, 6.553], [-4.838, 6.108, 6.553], [1.126, 3.742, 6.553], [1.126, 10.308, 6.553], [-3.259, 8.208, 7.901], [2.705, 8.208, 7.901], [3.259, 4.925, 7.901], [-2.705, 4.925, 7.901], [-0.346, 11.492, 8.747], [-0.346, 4.925, 8.747], [0.346, 1.642, 8.747], [0.346, 8.208, 8.747], [-3.728, 8.208, 9.956], [2.237, 8.208, 9.956], [0.746, 4.925, 9.956], [0.746, 11.492, 9.956], [1.82, 6.139, 9.956], [-4.144, 6.139, 9.956], [1.82, 3.711, 9.956], [1.82, 10.277, 9.956], [3.728, 4.925, 9.956], [-2.236, 4.925, 9.956], [-0.745, 8.208, 9.956], [-0.745, 1.642, 9.956], [-1.82, 9.423, 9.956], [-1.82, 2.856, 9.956], [-1.82, 6.994, 9.956], [4.144, 6.994, 9.956], [-0.314, 11.491, 11.201], [-0.325, 4.919, 11.191], [0.316, 1.646, 11.202], [0.326, 8.217, 11.19], [-3.308, 8.223, 12.035], [2.666, 8.228, 12.04], [3.309, 4.916, 12.034], [-2.659, 4.91, 12.056], [-0.744, 11.5, 13.247], [-0.743, 4.926, 13.229], [-1.152, 9.424, 13.284], [-1.159, 2.848, 13.335], [-2.237, 8.209, 13.258], [3.71, 8.202, 13.292], [-1.136, 7.013, 13.25], [4.82, 7.012, 13.278], [0.752, 1.641, 13.248], [0.746, 8.21, 13.224], [2.244, 4.93, 13.261], [-3.704, 4.934, 13.308], [1.138, 6.122, 13.252], [-4.81, 6.129, 13.284], [1.156, 3.715, 13.285], [1.161, 10.292, 13.34], [-3.36, 8.171, 14.424], [2.542, 8.159, 14.42], [3.378, 4.977, 14.416], [-2.549, 4.972, 14.453], [3.01, 14.284, 16.242], [1.799, 12.076, 16.34], [6.603, 16.466, 16.256], [5.446, 14.27, 16.228], [1.807, 16.441, 16.312], [0.609, 14.26, 16.269], [-0.514, 12.054, 16.265], [4.259, 16.429, 16.313], [0.624, 18.615, 16.227], [-0.531, 16.42, 16.256], [-1.696, 14.235, 16.349], [3.048, 18.588, 16.24], [4.218, 12.051, 16.17], [-2.921, 16.429, 16.345], [1.868, 20.842, 16.179], [4.231, 15.028, 18.238], [3.037, 12.878, 18.232], [1.837, 10.664, 18.272], [6.618, 15.023, 18.209], [3.032, 17.229, 18.262], [1.837, 15.043, 18.26], [0.642, 12.858, 18.263], [5.424, 17.223, 18.256], [1.842, 19.43, 18.185], [0.645, 17.248, 18.239], [-0.544, 15.054, 18.265], [4.22, 19.4, 18.258], [-0.561, 19.408, 18.188], [-1.737, 17.249, 18.248], [-2.932, 15.039, 18.264], [5.419, 15.832, 20.221], [4.226, 13.643, 20.221], [3.034, 11.454, 20.221], [1.841, 9.265, 20.221], [4.226, 18.02, 20.221], [3.034, 15.832, 20.221], [1.841, 13.643, 20.221], [0.648, 11.454, 20.221], [3.034, 20.209, 20.221], [1.841, 18.02, 20.221], [0.648, 15.832, 20.221], [-0.545, 13.643, 20.221], [0.648, 20.209, 20.221], [-0.545, 18.02, 20.221], [-1.738, 15.832, 20.221], [3.034, 14.372, 22.222], [1.841, 12.184, 22.222], [6.612, 16.561, 22.222], [5.419, 14.372, 22.222], [1.841, 16.561, 22.222], [0.648, 14.372, 22.222], [-0.545, 12.184, 22.222], [4.226, 16.561, 22.222], [0.648, 18.75, 22.222], [-0.545, 16.561, 22.222], [-1.738, 14.372, 22.222], [3.034, 18.75, 22.222], [4.226, 12.184, 22.222], [-2.931, 16.561, 22.222], [1.841, 20.939, 22.222]]}, "structure_relaxed_by_DFT": {"cell_angstrom": [[5.964, 6.567, 0.0], [-5.964, 6.567, 0.0], [0.0, 0.0, 27.722]], "elements": ["O", "O", "O", "O", "Hf", "Hf", "Si", "Si", "O", "O", "O", "O", "Hf", "Hf", "Si", "Si", "O", "O", "O", "O", "O", "O", "O", "O", "O", "O", "O", "O", "Hf", "Hf", "Si", "Si", "O", "O", "O", "O", "Hf", "Hf", "Si", "Si", "O", "O", "O", "O", "O", "O", "O", "O", "O", "O", "O", "O", "Hf", "Hf", "O", "O", "Si", "Si", "O", "O", "Hf", "Hf", "Si", "Si", "O", "O", "O", "O", "O", "O", "O", "O", "Ni", "Ni", "Ni", "Ni", "Ni", "Ni", "Ni", "Ni", "Ni", "Ni", "Ni", "Ni", "Ni", "Ni", "Ni", "Ni", "Ni", "Ni", "Ni", "Ni", "Ni", "Ni", "Ni", "Ni", "Ni", "Ni", "Ni", "Ni", "Ni", "Ni", "Ni", "Ni", "Ni", "Ni", "Ni", "Ni", "Ni", "Ni", "Ni", "Ni", "Ni", "Ni", "Ni", "Ni", "Ni", "Ni", "Ni", "Ni", "Ni", "Ni", "Ni", "Ni", "Ni", "Ni", "Ni", "Ni", "Ni", "Ni", "Ni", "Ni"], "positions_angstrom": [[-3.484, 8.208, 5.5], [2.48, 8.208, 5.5], [3.483, 4.925, 5.5], [-2.481, 4.925, 5.5], [-0.808, 11.491, 6.723], [-0.808, 4.925, 6.723], [-2.275, 8.208, 6.557], [3.689, 8.208, 6.557], [-1.126, 9.391, 6.553], [-1.126, 2.825, 6.553], [-1.126, 7.025, 6.553], [4.838, 7.025, 6.553], [0.808, 1.642, 6.723], [0.808, 8.208, 6.723], [2.274, 4.925, 6.557], [-3.69, 4.925, 6.557], [1.126, 6.108, 6.553], [-4.838, 6.108, 6.553], [1.126, 3.742, 6.553], [1.126, 10.308, 6.553], [-3.259, 8.208, 7.901], [2.705, 8.208, 7.901], [3.259, 4.925, 7.901], [-2.705, 4.925, 7.901], [-0.346, 11.492, 8.747], [-0.346, 4.925, 8.747], [0.346, 1.642, 8.747], [0.346, 8.208, 8.747], [-3.728, 8.208, 9.956], [2.237, 8.208, 9.956], [0.746, 4.925, 9.956], [0.746, 11.492, 9.956], [1.82, 6.139, 9.956], [-4.144, 6.139, 9.956], [1.82, 3.711, 9.956], [1.82, 10.277, 9.956], [3.728, 4.925, 9.956], [-2.236, 4.925, 9.956], [-0.745, 8.208, 9.956], [-0.745, 1.642, 9.956], [-1.82, 9.423, 9.956], [-1.82, 2.856, 9.956], [-1.82, 6.994, 9.956], [4.144, 6.994, 9.956], [-0.325, 11.486, 11.18], [-0.334, 4.917, 11.173], [0.327, 1.648, 11.18], [0.334, 8.216, 11.172], [-3.305, 8.224, 12.003], [2.662, 8.229, 12.007], [3.305, 4.91, 12.002], [-2.657, 4.905, 12.021], [-0.751, 11.503, 13.256], [-0.749, 4.927, 13.231], [-1.15, 9.424, 13.249], [-1.163, 2.852, 13.287], [-2.234, 8.209, 13.225], [3.716, 8.202, 13.247], [-1.141, 7.006, 13.2], [4.817, 7.007, 13.216], [0.755, 1.634, 13.257], [0.75, 8.205, 13.228], [2.237, 4.928, 13.226], [-3.713, 4.931, 13.26], [1.136, 6.124, 13.2], [-4.81, 6.129, 13.221], [1.153, 3.712, 13.25], [1.164, 10.283, 13.294], [-3.355, 8.169, 14.388], [2.562, 8.153, 14.387], [3.363, 4.979, 14.385], [-2.574, 4.966, 14.421], [3.016, 14.307, 16.25], [1.805, 12.096, 16.341], [6.594, 16.475, 16.273], [5.45, 14.275, 16.259], [1.816, 16.462, 16.329], [0.61, 14.268, 16.287], [-0.514, 12.073, 16.282], [4.255, 16.456, 16.323], [0.619, 18.638, 16.261], [-0.527, 16.434, 16.275], [-1.702, 14.259, 16.353], [3.049, 18.608, 16.248], [4.214, 12.075, 16.176], [-2.928, 16.46, 16.337], [1.868, 20.866, 16.183], [4.231, 15.03, 18.254], [3.041, 12.868, 18.247], [1.843, 10.664, 18.285], [6.616, 15.036, 18.228], [3.032, 17.228, 18.278], [1.84, 15.04, 18.278], [0.654, 12.862, 18.277], [5.42, 17.237, 18.28], [1.838, 19.428, 18.212], [0.65, 17.248, 18.263], [-0.544, 15.052, 18.284], [4.221, 19.412, 18.274], [-0.557, 19.417, 18.225], [-1.729, 17.244, 18.26], [-2.932, 15.036, 18.271], [5.421, 15.822, 20.254], [4.228, 13.633, 20.254], [3.035, 11.444, 20.254], [1.842, 9.256, 20.254], [4.228, 18.011, 20.254], [3.035, 15.822, 20.254], [1.842, 13.633, 20.254], [0.65, 11.444, 20.254], [3.035, 20.2, 20.254], [1.842, 18.011, 20.254], [0.65, 15.822, 20.254], [-0.543, 13.633, 20.254], [0.65, 20.2, 20.254], [-0.543, 18.011, 20.254], [-1.736, 15.822, 20.254], [3.035, 14.363, 22.256], [1.842, 12.174, 22.256], [6.614, 16.552, 22.256], [5.421, 14.363, 22.256], [1.842, 16.552, 22.256], [0.65, 14.363, 22.256], [-0.543, 12.174, 22.256], [4.228, 16.552, 22.256], [0.65, 18.741, 22.256], [-0.543, 16.552, 22.256], [-1.736, 14.363, 22.256], [3.035, 18.741, 22.256], [4.228, 12.174, 22.256], [-2.929, 16.552, 22.256], [1.842, 20.929, 22.256]]}, "run_times": ["search of a film's placings with PET-MAD (132 atoms): 114 s on 16 vCPUs (AMD EPYC).", "r²SCAN+rVV10 relaxation of a slab (132 atoms): 524 s on 60 vCPUs (AMD EPYC).", "r²SCAN+rVV10 relaxation of a slab, 4 runs (60 to 72 atoms): 95 to 391 s each on 16 vCPUs (AMD EPYC, Intel Xeon).", "r²SCAN+rVV10 levels of a slab (132 atoms): 163 s on 60 vCPUs (AMD EPYC)."]}